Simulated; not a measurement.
{"formula": "Ba2Te3O10", "space_group": "C2/m", "property": "band gap", "method": {"name": "HSE06, without phonons or spin–orbit coupling, but for the values that name the coupling", "program": "dft", "known_error": "In our tests on 150 semiconductors to which it gave 1 to 4 eV, HSE06 missed the measured gap by 0.3 eV on average, and was up to about 1 eV too narrow in ionic ones."}, "notes": ["The change that spin–orbit coupling makes to the gap is from HSE06 made self-consistent with it.", "Coordinates of k are in the reciprocal axes of the conventional cell."], "structure": {"cell": {"a": 18.703, "b": 5.958, "c": 8.649, "beta": 111.46}, "sites": [["Ba", "4i", 0.1209, 0, 0.7309], ["Ba", "4i", 0.2095, 0, 0.3071], ["Te", "4g", 0, 0.2541, 0], ["Te", "4i", 0.3205, 0, 0.9939], ["Te", "4i", 0.4211, 0, 0.5321], ["O", "4e", 0.25, 0.25, 0], ["O", "4h", 0, 0.2922, 0.5], ["O", "4i", 0.0246, 0, 0.1595], ["O", "4i", 0.274, 0, 0.7647], ["O", "4i", 0.3572, 0, 0.2289], ["O", "4i", 0.468, 0, 0.7601], ["O", "8j", 0.1133, 0.2474, 0.0104], ["O", "8j", 0.1475, 0.2657, 0.4998]], "relaxed_in": "r²SCAN", "starting_structure": "a calculated one from the Alexandria database"}, "values": {"band_gap_eV": 1.38, "gap_type": "indirect", "valence_top_at": "zone-boundary point k = (0, 0, 0.5)", "conduction_bottom_at": "Γ", "least_direct_gap_eV": 1.41, "least_direct_gap_at": "Γ", "band_gap_with_spin_orbit_eV": 1.38, "least_direct_gap_with_spin_orbit_eV": 1.41}, "ground_state": {"method": "r²SCAN", "program": "dft", "energy_above_hull_meV_per_atom": 102, "band_gap_eV": 0.68, "band_gap_with_spin_orbit_eV": 0.68, "magnetic_order": "none"}, "run_times": {"this_property": ["HSE06 single point with band energies (30 atoms, 50 k-points, bands at 2 k-points): 53 s on 32 vCPUs (Intel Xeon).", "HSE06 single point with band energies (30 atoms, 9 k-points, bands at 1 k-point): 24 s on 16 vCPUs (Intel Xeon).", "HSE06+SOC single point with band energies (30 atoms, 9 k-points, bands at 1 k-point): 73 s on 32 vCPUs (Intel Xeon).", "Together these used 74 vCPU-minutes."]}}